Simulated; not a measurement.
{"formula": "Mg8Ag2Au", "space_group": "C2/m", "property": "relaxed structure and formation energy", "method": {"name": "r²SCAN", "program": "dft", "known_error": "On alloys and other crystals with few anions or none in our tests, it missed measured formation enthalpies by 0.05 eV per atom and volumes by 1.5% on average. Its competing phases and elements may have used any of our builds. Put on one zero, their energies agreed within 0.13 meV per atom in nine of ten, but about one magnetic run in fifty ended in another state."}, "notes": ["A learned potential took the relaxation's first steps, and DFT finished it. No distortion of lower symmetry was looked for, except any that an order of spins or orbitals brings, so the crystal may be unstable against one.", "The values with spin–orbit coupling rest on a further run, with no atom moved. All the others leave it out.", "The hull is built from a list of measured and predicted phases of these elements, in the same method. Most of those were relaxed by a learned potential and then loosely by DFT, which in a few left the potential's cell as it was.", "In our tests the cohesive energies of 22 transition metals missed by 0.4 eV per atom on average, and a compound carries its elements' errors in proportion.", "The states at the Fermi level are averaged over about 0.1 eV.", "A label such as Mg1 counts that element's sites, in the structure's order.", "The formation energy is relative to hcp Mg, fcc Ag and fcc Au.", "Our list of phases has no other structure of this formula, so none was compared."], "structure": {"cell": {"a": 15.354, "b": 4.683, "c": 6.669, "beta": 113.41}, "sites": [["Mg", "4i", 0.1097, 0, 0.4343], ["Mg", "4i", 0.1637, 0, 0.9266], ["Mg", "4i", 0.3165, 0, 0.7522], ["Mg", "4i", 0.4807, 0, 0.2323], ["Ag", "4i", 0.3185, 0, 0.329], ["Au", "2a", 0, 0, 0]], "relaxed_in": "r²SCAN", "before_relaxation": {"source": "a calculated one from the Alexandria database", "space_group": "C2/m", "cell": {"a": 15.401, "b": 4.71, "c": 6.772, "beta": 113.69}, "sites": [["Mg", "4i", 0.109, 0, 0.4351], ["Mg", "4i", 0.1646, 0, 0.9252], ["Mg", "4i", 0.3177, 0, 0.7532], ["Mg", "4i", 0.4802, 0, 0.2334], ["Ag", "4i", 0.318, 0, 0.3309], ["Au", "2a", 0, 0, 0]]}}, "values": {"formation_energy_eV_per_atom": -0.213, "energy_above_hull_meV_per_atom": 36, "cohesive_energy_eV_per_atom": 2.29, "band_gap_eV": 0.0, "states_at_fermi_level_per_eV_per_atom": 0.31, "unenhanced_sommerfeld_coefficient_mJ_per_K2_per_mol_of_atoms": 0.72, "density_g_per_cm3": 4.58, "volume_Å3_per_atom": 20.0, "magnetic_order": "none", "formation_energy_with_spin_orbit_eV_per_atom": -0.219, "band_gap_with_spin_orbit_eV": 0.0, "states_at_fermi_level_with_spin_orbit_per_eV_per_atom": 0.31, "dimensions_of_bonding": 3, "is_polar": false, "nearest_neighbours_Å": {"Mg–Au": 2.71, "Mg–Ag": 2.79}, "neighbours": {"Mg1": "1 Au at 2.71 Å, 2 Ag at 2.79 Å and 6 Mg at 3.02 to 3.07 Å", "Mg2": "1 Au at 2.75 Å, 3 Ag (1 at 2.79 and 2 at 2.97 Å) and 8 Mg at 3.00 to 3.38 Å", "Mg3": "3 Ag (1 at 2.84 and 2 at 3.03 Å) and 8 Mg at 3.00 to 3.19 Å", "Mg4": "2 Ag at 2.81 and 3.30 Å, 2 Au at 2.89 Å and 8 Mg at 3.02 to 3.38 Å", "Ag": "10 Mg at 2.79 to 3.30 Å", "Au": "8 Mg (2 at 2.71, 2 at 2.75 and 4 at 2.89 Å) [distorted cube]"}, "lowest_mixture_of_other_formulas": [{"formula": "Mg2Ag", "space_group": "Fd-3m", "share_of_atoms": 0.386, "formation_energy_eV_per_atom": -0.16, "structure_is_from": "Alexandria"}, {"formula": "Mg3Au", "space_group": "P6_3cm", "share_of_atoms": 0.364, "formation_energy_eV_per_atom": -0.434, "structure_is_from": "the Materials Project"}, {"formula": "Mg26Ag7", "space_group": "Fm-3", "share_of_atoms": 0.25, "formation_energy_eV_per_atom": -0.117, "structure_is_from": "the Materials Project"}], "energy_above_that_mixture_meV_per_atom": 36}, "notes_on_the_results": {"notes": ["No moments survive from a start with parallel spins."]}, "run_times": {"relaxation_and_ground_state": ["The learned potential PET-MAD, first guess at the structure, which DFT may not use (11 atoms): 14 s on 4 vCPUs (Intel Xeon).", "r²SCAN single point, 2 runs (11 atoms): 10 s (144 k-points, light settings) and 15 s (48 k-points, spin-polarised) on 4 vCPUs (AMD EPYC).", "r²SCAN single point, 2 runs (11 atoms): 7 s (144 k-points, spin-polarised, light settings) and 11 s (432 k-points) on 16 vCPUs (AMD EPYC).", "r²SCAN relaxation, 2 runs (11 atoms): 13 s (200 k-points, 5 steps) and 18 s (432 k-points, 4 steps) on 16 vCPUs (AMD EPYC).", "r²SCAN single point with band energies (11 atoms, 192 k-points, bands at 278 k-points): 14 s on 16 vCPUs (AMD EPYC).", "r²SCAN single point with density of states (11 atoms, 100 k-points, 800-point k-mesh for the density of states): 9 s on 16 vCPUs (AMD EPYC).", "r²SCAN+SOC single point with density of states (11 atoms, 100 k-points, 800-point k-mesh for the density of states): 39 s on 16 vCPUs (AMD EPYC).", "Together these used 32 vCPU-minutes."]}}